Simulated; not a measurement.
{"formula": "MgFe4Rh5", "space_group": "P4/mmm", "property": "Bader charges", "method": {"name": "r²SCAN, with Bader's analysis of the density", "program": "our DFT code", "known_error": "In our tests on over 100 crystals, our DFT code's and VASP's mean charges of an element differed by 0.01 e in the median, and by about 0.3 e at most, in perchlorates, where our DFT code's match a calculation with all the electrons."}, "notes": ["Sites are numbered by element in the order of the structure's list, and are given only where an element's atoms differ by 0.05 e or more.", "A Bader charge is not an oxidation state: in a salt it's usually smaller, and in an alloy it also counts how the atoms share the space.", "Our own script averages the atoms' charges, and gives any maximum of the density on a bond between two like atoms of a non-metal or metalloid to those atoms.", "Electrons between the atoms, as in an electride, count as an atom's unless the density has a maximum there.", "The remaining notes are on the crystal's structure and ground state.", "r²SCAN puts the magnetic metals Cr, Fe and Co too low in energy beside many of their compounds, so one that has been made can seem unstable, most of all where that element is among its competing phases.", "r²SCAN can give a metal moments that are too large, or that the real one lacks, and can choose the wrong order."], "caution": "The crystal's structure or ground state is in some doubt; see the notes after the results.", "values": {"mean_charges_e": {"Mg": 1.58, "Fe": 0.69, "Rh": -0.87}, "charges_of_unlike_sites_e": {"Rh1": -0.67, "Rh2": -1.17, "Rh3": -0.66}, "mean_basin_volumes_Å3": {"Mg": 5.2, "Fe": 10.3, "Rh": 18.1}}, "structure": {"cell": {"a": 3.007, "c": 15.155}, "sites": [["Mg", "1a", 0, 0, 0], ["Fe", "2g", 0, 0, 0.202], ["Fe", "2g", 0, 0, 0.4011], ["Rh", "1d", 0.5, 0.5, 0.5], ["Rh", "2h", 0.5, 0.5, 0.1107], ["Rh", "2h", 0.5, 0.5, 0.3038]], "relaxed_in": "r²SCAN", "starting_structure": "a calculated one from the Alexandria database"}, "ground_state": {"method": "r²SCAN", "program": "our DFT code", "energy_above_hull_meV_per_atom": 5, "magnetic_order": "ferromagnetic"}, "notes_on_the_results": {"notes": ["The remaining notes are on the crystal's structure and ground state.", "The ground state leaves out spin–orbit coupling, which is strong on Rh, and can change or remove the moments, and with them the order and any gap."]}, "run_times": {"this_property": ["Our DFT code, r²SCAN single point with Bader charges (10 atoms, 676 k-points, spin-polarised): 31 s on 16 vCPUs (AMD EPYC)."]}}